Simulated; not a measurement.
{"formula": "Sc6Ni5Ge", "space_group": "Immm", "property": "optical response and colour of a metal", "method": {"name": "r²SCAN", "program": "dft", "known_error": "In our tests on 21 metals, its reflectance near 633 nm missed the measured one by 4 percentage points in the median, but by 19 to 28 in copper, TiN and AuAl₂, and in an earlier test by 38 in VN."}, "notes": ["The spectrum is that of independent particles, without local fields or spin–orbit coupling. The free electrons' damping isn't calculated, but taken as 0.1 eV. The transitions between bands are smeared by 0.1 eV, and their lifetimes, which would smooth peaks and dips, are left out.", "A reflectance is a flat surface's at normal incidence, and the colour is that of its mirror reflection in daylight. They and ε are means over polarisations. The film is free-standing and has that mean ε, and the sunlight is AM1.5G. The sphere is far smaller than the wavelength, and a value for a range is a mean over photon energy. The dip is the lowest clear local minimum from 390 to 750 nm, and its place is only rough.", "The lowest plasmon is taken as the first energy at which ε₁ rises through zero with an ε₂ under 2, or under 5 if that zero is sharp. The strongest peak of energy loss can lie far higher. Over 8 eV ε₁ often grazes zero, so the plasmon can be many eV wide, and another zero could have counted. Its energy hasn't been tested against measurement."], "values": {"unscreened_plasma_energy_of_free_electrons_eV": 4.6, "least_unscreened_plasma_energy_over_polarisations_eV": 4.28, "polarisation_of_plasmon_and_onset": "along a", "lowest_plasmon_eV": 13.85, "interband_onset_eV": null, "reflectance_percent": {"450 nm": 41, "550 nm": 35, "633 nm": 34, "650 nm": 34}, "permittivity_at_633_nm": {"ε1": 2.0, "ε2": 7.8}, "dip_in_reflectance": {"wavelength_nm": 600, "reflectance_percent": 33}, "interband_ε2": {"0.5 eV": 62, "0.75 eV": 29, "1 eV": 15, "1.25 eV": 9.2, "1.5 eV": 6.6, "2 eV": 7.6, "3 eV": 13, "5 eV": 11}, "colour_CIELAB": {"L*": 66, "a*": 1, "b*": -7, "C*": 7}, "sunlight_absorbed_by_an_opaque_piece_percent": 44, "daylight_through_a_10_nm_film_percent": 43, "width_of_hyperbolic_range_eV": 0.0, "absorption_of_a_small_sphere_in_water_um2_per_um3": {"400 to 700 nm": 16, "700 to 1350 nm": 11}, "mean_interband_ε2_from_800_to_2500_nm": 20}, "structure": {"cell": {"a": 4.475, "b": 6.415, "c": 13.457}, "sites": [["Sc", "4g", 0, 0.2393, 0], ["Sc", "8l", 0, 0.2547, 0.3296], ["Ni", "2b", 0, 0.5, 0.5], ["Ni", "4i", 0, 0, 0.1665], ["Ni", "4j", 0.5, 0, 0.3352], ["Ge", "2c", 0.5, 0.5, 0]], "relaxed_in": "r²SCAN", "starting_structure": "a calculated one from the Alexandria database"}, "ground_state": {"method": "r²SCAN", "program": "dft", "energy_above_hull_meV_per_atom": 57, "magnetic_order": "none"}, "notes_on_the_results": {"notes": ["The free electrons' plasma energy is 4.60 eV (4.9 along a, 4.6 along b and 4.3 along c). The plasmon is given for light polarised along a, where the crystal conducts best. That polarisation's ε₁ first rises through zero at 1.80 eV, but with an ε₂ of 6.6 that is too damped to count as a plasmon. The lowest zero that is sharp, or has little loss, is the plasmon at 13.85 eV.", "Up to 8 eV, the mean ε₂ of the transitions between bands has a local peak of 14 at 3.4 eV. For light polarised along a, the ε₂ of the transitions between bands is already over 1 at 0.3 eV, the lowest energy that is looked at, so no onset is given. A clear window, in which it stays under 1 just above the plasmon, is looked for only where the plasmon lies under 5 eV.", "Between 0.5 and 5 eV, a small sphere of it in water absorbs with its most prominent peak at 1.66 eV, where its cross-section for each volume is 26 μm² per μm³ and ε is −3.2 + 6.1i for the polarisation that absorbs most. By 5 eV that cross-section has risen further, to 50. The sphere's plasmon needs ε₁ near −3.5 and a small ε₂.", "From 4.03 eV to 4.31 eV, ε₁ is negative for one polarisation and positive for another. But to count as hyperbolic it has to be larger in size than ε₂ in both, and no such range is 0.05 eV wide. Within that stretch it comes nearest at 4.20 eV, where ε is 0.01 + 12i along a, −0.49 + 13i along b and 0.18 + 12i along c."]}, "run_times": {"this_property": ["r²SCAN single point with independent-particle optics (12 atoms, 320 k-points, 160-point k-mesh for the optics, 201 bands, k·p interpolation between the k-points): 4.1 min on 4 vCPUs (Intel Xeon)."]}}